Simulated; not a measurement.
{"formula": "NaGaO2", "space_group": "R-3m", "property": "band gap", "method": {"name": "HSE06, without phonons or spin–orbit coupling, but for the values that name the coupling", "program": "dft"}, "notes": ["HSE06's band edges were sought on its k-mesh, at points where the ground state's bands lie at or near their edges, and where its own levels pointed to a narrower gap. So a place that symmetry doesn't fix is usually taken from those bands, and is only rough.", "Coordinates of k are in the reciprocal axes of the conventional cell."], "structure": {"cell": {"a": 2.977, "c": 15.946}, "sites": [["Na", "3a", 0, 0, 0], ["Ga", "3b", 0, 0, 0.5], ["O", "6c", 0, 0, 0.2328]], "relaxed_in": "r²SCAN", "starting_structure": "a calculated one from the Materials Cloud three-dimensional crystals database, as copied in the data set Massive Atomic Diversity"}, "values": {"band_gap_eV": 5.03, "gap_type": "indirect", "valence_top_at": "near k = (0, 0.17, 0.73)", "conduction_bottom_at": "Γ", "least_direct_gap_eV": 5.24, "least_direct_gap_at": "Γ", "band_gap_with_spin_orbit_eV": 5.03}, "ground_state": {"method": "r²SCAN", "program": "dft", "energy_above_hull_meV_per_atom": 16, "band_gap_eV": 4.04, "magnetic_order": "none"}, "notes_on_the_results": {"notes": ["Spin–orbit coupling doesn't change the gap in r²SCAN on this structure, and so is taken not to change HSE06's.", "The remaining notes are on the crystal's structure and ground state.", "The crystal lies 16 meV per atom above another structure of this formula, a measured one (COD 1535667) in space group Pna2_1."], "on_the_method": {"known_error": "In our tests on crystals other than halides to which it gave 4 to 6 eV, HSE06 missed 14 measured band gaps by 0.4 eV on average, nearly always too narrow, and 28 edges of absorption by as much, either way."}}, "run_times": {"this_property": ["HSE06 single point with band energies (4 atoms, 196 k-points, bands at 3 k-points): 10 s on 16 vCPUs (AMD EPYC).", "r²SCAN+SOC single point with band energies (4 atoms, 256 k-points, with a search for the band edges over many further k-points): 9 s on 4 vCPUs (AMD EPYC).", "Together these used 3.3 vCPU-minutes.", "Of these, the runs added for a study of the band edges with spin–orbit coupling (methods run: r²SCAN+SOC) used 36 vCPU-seconds.", "A calculation may also rest on runs that weren't added for it."]}}